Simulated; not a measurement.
{"formula": "CaV4O6", "space_group": "P2_1/m", "property": "Bader charges", "method": {"name": "r²SCAN+U (U = 1 eV on V), with Bader's analysis of the density", "program": "our DFT code", "known_error": "In our tests on over 100 crystals, our DFT code's and VASP's mean charges of an element differed by 0.01 e in the median, and by about 0.3 e at most, in perchlorates, where our DFT code's match a calculation with all the electrons."}, "notes": ["Sites are numbered by element in the order of the structure's list, and are given only where an element's atoms differ by 0.05 e or more.", "A Bader charge is not an oxidation state: in a salt it's usually smaller, and in an alloy it also counts how the atoms share the space.", "Our own script averages the atoms' charges, and gives any maximum of the density on a bond between two like atoms of a non-metal or metalloid to those atoms.", "The remaining notes are on the crystal's structure and ground state.", "In our tests on oxides, the gap in r²SCAN with a U missed measured ones by 0.5 eV on average, and was about as often too wide as too narrow.", "r²SCAN+U can choose the wrong magnetic order, or give one to a crystal that really has none.", "With a U, an order of the d orbitals can distort a crystal far more than it really does."], "structure": {"cell": {"a": 3.039, "b": 15.339, "c": 5.14, "beta": 106.02}, "sites": [["Ca", "2e", 0.1485, 0.25, 0.3141], ["V", "4f", 0.0978, 0.6344, 0.1856], ["V", "4f", 0.3774, 0.5425, 0.7165], ["O", "2a", 0, 0, 0], ["O", "2e", 0.8133, 0.25, 0.6637], ["O", "4f", 0.2633, 0.0825, 0.5481], ["O", "4f", 0.4629, 0.6551, 0.9112]], "relaxed_in": "r²SCAN+U (U = 1 eV on V)", "starting_structure": "a calculated one from the Materials Project"}, "values": {"mean_charges_e": {"Ca": 1.56, "V": 1.7, "O": -1.39}, "charges_of_unlike_sites_e": {"O1": -1.45, "O2": -1.31, "O3": -1.43, "O4": -1.37}, "mean_basin_volumes_Å3": {"Ca": 10.8, "V": 8.6, "O": 11.7}}, "ground_state": {"method": "r²SCAN+U", "program": "our DFT code", "energy_above_hull_meV_per_atom": 17, "magnetic_order": "antiferromagnetic"}, "notes_on_the_results": {"notes": ["The remaining notes are on the crystal's structure and ground state.", "The crystal's relaxation began in space group Cmcm with 22 atoms in the primitive cell, and didn't keep that symmetry."]}, "run_times": {"this_property": ["Our DFT code, r²SCAN+U single point with Bader charges (44 atoms, 84 k-points, spin-polarised): 97 s on 16 vCPUs (AMD EPYC)."]}}